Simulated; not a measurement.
{"formula": "FrLiAmO3", "space_group": "Cmcm", "property": "Bader charges", "method": {"name": "r²SCAN, with Bader's analysis of the density", "program": "our DFT code", "known_error": "In our tests on over 100 crystals, our DFT code's and VASP's mean charges of an element differed by 0.01 e in the median, and by about 0.3 e at most, in perchlorates, where our DFT code's match a calculation with all the electrons."}, "notes": ["A Bader charge is not an oxidation state: in a salt it's usually smaller, and in an alloy it also counts how the atoms share the space.", "Our own script averages the atoms' charges, and gives any maximum of the density on a bond between two like atoms of a non-metal or metalloid to those atoms.", "Electrons between the atoms, as in an electride, count as an atom's unless the density has a maximum there.", "The values leave out spin–orbit coupling.", "The remaining notes are on the crystal's structure and ground state.", "Nearly all the compounds of Am and Fr from which the hull is built are copies of like elements' compounds, so a missing competing phase is likelier than usual.", "A partly filled 5f shell has several states in r²SCAN, and a calculation can end in one that is up to 0.1 eV per atom above the lowest, with another gap and another ranking of the magnetic orders. In our tests against measurement, r²SCAN bound trivalent americium too weakly, by about 0.8 eV for each Am atom, and tetravalent by 0.4. So it can make americium divalent where it really isn't.", "The ground state's moments on americium are the spins alone, without the orbital moments that spin–orbit coupling brings. In trivalent americium, the usual kind, the orbital moment cancels the spin, so americium may really have no moment.", "r²SCAN can give a metal moments that are too large, or that the real one lacks, and can choose the wrong order."], "caution": "The crystal's structure or ground state is in some doubt; see the notes after the results.", "values": {"mean_charges_e": {"Fr": 0.84, "Li": 0.88, "Am": 2.21, "O": -1.31}, "mean_basin_volumes_Å3": {"Fr": 37.1, "Li": 2.9, "Am": 16.8, "O": 16.4}}, "structure": {"cell": {"a": 3.577, "b": 13.296, "c": 8.93}, "sites": [["Fr", "4c", 0, 0.2656, 0.25], ["Li", "4c", 0, 0.5421, 0.25], ["Am", "4a", 0, 0, 0], ["O", "4c", 0, 0.9734, 0.25], ["O", "8f", 0, 0.4033, 0.5503]], "relaxed_in": "r²SCAN", "starting_structure": "a guess, made by putting other elements into another crystal's structure, with its cell estimated from like compounds, by learned potentials and a fit to DFT's volumes"}, "ground_state": {"method": "r²SCAN", "program": "our DFT code", "energy_above_hull_meV_per_atom": 0, "magnetic_order": "ferromagnetic", "kind_of_order_is_decided_in_this_method": false}, "notes_on_the_results": {"notes": ["The remaining notes are on the crystal's structure and ground state.", "The magnetic order is undecided, since the lowest states are too close to rank with confidence.", "r²SCAN puts the filled 5f levels of americium too high and the empty ones too low, which can close a gap, and then makes its magnetic order unreliable. Such salts are usually insulators, so the real crystal may well have a gap."]}, "run_times": {"this_property": ["Our DFT code, r²SCAN single point with Bader charges (12 atoms, 432 k-points, spin-polarised): 55 s on 16 vCPUs (Intel Xeon)."]}}